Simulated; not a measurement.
{"formula": "ZnGeAs2", "space_group": "I-42d", "property": "surface energy and band edges", "of": {"face": "(1 1 0)", "termination": "ZnGeAs2, with ZnGeAs2 at 2.01 Å beneath it as cut"}, "method": {"name": "r²SCAN on a slab, with HSE06 for the band edges that are marked so", "program": "dft", "known_error": "In our tests on ten faces, ionisation energies were on average 0.4 eV off in HSE06 and 0.8 in r²SCAN, and up to 1.1 and 1.7 too low (MgO), and seven faces' affinities 0.3 and 0.4 eV off on average, and up to 0.9 and 1.2; the surface energy is untested."}, "notes": ["The band edges are the crystal's own, and leave out the face's states in the gap.", "The cut breaks 4.5 Ge–As (2.44 Å) and 4.5 Zn–As (2.45 Å) bonds per nm², for the two new faces together.", "The slab is bare and stoichiometric. A learned potential (PET-OMat) chose its cut and starting positions, from which r²SCAN relaxed it, with its middle held. A reconstruction may have been missed."], "caution": "The crystal's structure or ground state is in some doubt; see the notes after the results.", "values": {"surface_energy_J_per_m2": 0.71, "ionisation_energy_eV": 5.03, "electron_affinity_eV": 4.43, "ionisation_energy_hse06_eV": 5.22, "electron_affinity_hse06_eV": 4.18, "gap_at_face_eV": 0.45, "empty_surface_states_below_conduction_bottom_eV": 0.15, "tensile_surface_stress_averaged_over_directions_N_per_m": 0.7, "outer_atoms_move_out_from_slab_middle_A": {"As": {"least": 0.1, "greatest": 0.36}, "Zn": -0.44, "Ge": -0.45}}, "measured": ["Measured on ZnGeAs2 (chalcopyrite, I-42d): electron affinity 4.2 eV."], "structure": {"cell": {"a": 5.672, "c": 11.203}, "sites": [["Zn", "4a", 0, 0, 0], ["Ge", "4b", 0, 0, 0.5], ["As", "8d", 0.2509, 0.25, 0.125]], "relaxed_in": "r²SCAN", "starting_structure": "a measured one from the Crystallography Open Database", "slab": {"atoms": 40, "thickness_A": 20.1, "surface_cell": {"a": 6.89, "b": 6.89, "gamma": 108.8}}}, "ground_state": {"method": "r²SCAN", "program": "dft", "energy_above_hull_meV_per_atom": 0, "magnetic_order": "none"}, "notes_on_the_results": {"notes": ["The remaining notes are on the crystal's structure and ground state.", "Only estimates put some other structures of this formula higher, so one may still be lower. They rest partly on a stored DFT result in the DFT code's r²SCAN+rVV10, shifted by a fit to the scale of the DFT code's r²SCAN, and partly on a structure that a learned potential relaxed, and DFT didn't.", "At its size, the gap in r²SCAN is typically 20 to 40% too narrow, by our tests, and can be under half the real one."]}, "run_times": {"this_property": ["The learned potential PET-OMat, screening and relaxations of candidate slabs, 3 runs (at most 128 atoms): from 63 s (1 face) to 3.5 min (13 faces) on 16 vCPUs, summing to 5.7 min.", "r²SCAN relaxation in a fixed cell, 11 runs (cell with vacuum): from 2.1 min (24 atoms, 16 k-points, 3 steps) to 42 min (48 atoms, 12 k-points, 17 steps) on 16 vCPUs, summing to 2.4 h.", "r²SCAN single point, 23 runs: from 11 s (24 atoms, 12 k-points, cell with vacuum) to 65 min (64 atoms, 48 k-points, cell with vacuum) on 16 vCPUs, summing to 2.3 h.", "r²SCAN single point, 7 runs: from 12 s (8 atoms, 175 k-points) to 94 s (8 atoms, 1,040 k-points) on 4 vCPUs (AMD EPYC), summing to 4.3 min.", "r²SCAN single point with band energies, 4 runs (cell with vacuum): from 4.4 min (40 atoms, 25 k-points, bands at 20 k-points) to 20 min (64 atoms, 15 k-points, bands at 18 k-points) on 16 vCPUs, summing to 47 min.", "r²SCAN single point with band energies, 2 runs (8 atoms, bands at 1 k-point): 4 s (75 k-points) and 6 s (5×5×5 k-mesh) on 4 vCPUs (AMD EPYC).", "HSE06 single point with band energies (8 atoms, 75 k-points, bands at 2 k-points): 97 s on 16 vCPUs (Intel Xeon).", "HSE06 single point, 4 runs (cell with vacuum): from 3.0 min (24 atoms, 9 k-points) to 1.8 h (48 atoms, 6 k-points) on 16 vCPUs, summing to 3.1 h.", "HSE06 single point (48 atoms, 6 k-points, cell with vacuum): 53 min on 32 vCPUs (Intel Xeon).", "Together these used 168 vCPU-hours.", "These runs were for 6 cuts of its faces together."]}}